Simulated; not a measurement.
{"formula": "RbZrCl5", "space_group": "C2/c", "property": "effective masses", "method": {"name": "r²SCAN+rVV10 without spin–orbit coupling or phonons, as the bare bands' conductivity masses, averaged over each edge's carriers at 300 K", "program": "The DFT code and BoltzTraP2 26.3.1", "known_error": "We have no test on bands as narrow as its holes', whose masses depend strongly on the functional, and whose real carriers often hop as small polarons, while in our tests the electrons' masses of 12 semiconductors were 8% off HSE06's."}, "notes": ["A carrier's mass is the harmonic mean over directions.", "The distance to the next band is the least at one k-point, among the states within 0.1 eV of the edge.", "Coordinates of k are in the reciprocal axes of the conventional cell.", "The remaining notes are on the crystal's structure and ground state.", "The gap of a halide in r²SCAN+rVV10 is typically 25 to 35% too narrow, by our tests."], "caution": "The crystal's structure or ground state is in some doubt; see the notes after the results.", "structure": {"cell": {"a": 11.951, "b": 7.174, "c": 10.362, "beta": 114.46}, "sites": [["Rb", "4e", 0, 0.4982, 0.25], ["Zr", "4a", 0, 0, 0], ["Cl", "4e", 0, 0.0308, 0.25], ["Cl", "8f", 0.1277, 0.2782, 1.0486], ["Cl", "8f", 0.1781, 0.1986, 0.6027]], "relaxed_in": "r²SCAN+rVV10", "starting_structure": "a calculated one from the Alexandria database"}, "values": {"electron_mass_mₑ": 1.7, "electron_masses_by_direction_mₑ": {"along c": 0.79, "normal to the bc plane": 2.8, "along b": 5.7}, "electron_density_of_states_mass_mₑ": 3.5, "effective_density_of_conduction_states_at_300_K_per_cm3": 1.7e+20, "conduction_bottom_at": "Γ", "distance_to_the_next_conduction_band_eV": 0.02, "hole_mass_mₑ": 6.3, "hole_masses_by_direction_mₑ": {"at 8° from the normal to the bc plane": 4.1, "along b": 8.2, "at 8° from c": 8.9}, "hole_density_of_states_mass_mₑ": 11, "effective_density_of_valence_states_at_300_K_per_cm3": 8.7e+20, "valence_top_at": "near k = (0.48, 0.12, −0.01)", "distance_to_the_next_valence_band_eV": 0.0}, "ground_state": {"method": "r²SCAN+rVV10", "program": "dft", "energy_above_hull_meV_per_atom": 73, "magnetic_order": "none"}, "notes_on_the_results": {"notes": ["The remaining notes are on the crystal's structure and ground state.", "The crystal's relaxation moved far from the starting structure."]}, "run_times": {"this_property": ["r²SCAN+rVV10 single point with band energies, 5 runs (14 atoms, 30 k-points): from 11 s (bands at 44 k-points) to 46 s (bands at 320 k-points) on 16 vCPUs (Intel Xeon), summing to 2.6 min.", "r²SCAN+rVV10 single point with band energies (14 atoms, 30 k-points, bands at 1 k-point): 12 s on 4 vCPUs (Intel Xeon).", "BoltzTraP2, band interpolation and Boltzmann transport (14 atoms, 13 bands, 547 irreducible k-points): 8 s on 4 vCPUs (AMD EPYC).", "Together these used 43 vCPU-minutes."]}}